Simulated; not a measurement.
{"formula": "Pd7Sb3", "space_group": "C2/m", "property": "Bader charges", "method": {"name": "r²SCAN, with Bader's analysis of the density", "program": "our DFT code", "known_error": "In our tests on over 100 crystals, our DFT code's and VASP's mean charges of an element differed by 0.01 e in the median, and by about 0.3 e at most, in perchlorates, where our DFT code's match a calculation with all the electrons."}, "notes": ["Sites are numbered by element in the order of the structure's list, and are given only where an element's atoms differ by 0.05 e or more.", "A Bader charge is not an oxidation state: in a salt it's usually smaller, and in an alloy it also counts how the atoms share the space.", "Our own script averages the atoms' charges, and gives any maximum of the density on a bond between two like atoms of a non-metal or metalloid to those atoms.", "Electrons between the atoms, as in an electride, count as an atom's unless the density has a maximum there.", "The values leave out spin–orbit coupling."], "structure": {"cell": {"a": 14.469, "b": 4.281, "c": 5.795, "beta": 107.81}, "sites": [["Pd", "2a", 0, 0, 0], ["Pd", "4i", 0.2017, 0, 0.6419], ["Pd", "4i", 0.3699, 0, 0.1145], ["Pd", "4i", 0.4188, 0, 0.6497], ["Sb", "2c", 0, 0, 0.5], ["Sb", "4i", 0.1903, 0, 0.1758]], "relaxed_in": "r²SCAN", "starting_structure": "a calculated one from the Alexandria database"}, "values": {"mean_charges_e": {"Pd": -0.24, "Sb": 0.57}, "charges_of_unlike_sites_e": {"Pd1": -0.27, "Pd2": -0.3, "Pd3": -0.22, "Pd4": -0.19, "Sb1": 0.52, "Sb2": 0.59}, "mean_basin_volumes_Å3": {"Pd": 16.8, "Sb": 17.7}}, "ground_state": {"method": "r²SCAN", "program": "our DFT code", "energy_above_hull_meV_per_atom": 81, "magnetic_order": "none"}, "notes_on_the_results": {"notes": ["The remaining notes are on the crystal's structure and ground state.", "Another structure of this formula, one built by analogy with a form of Pd₇P₃, in space group R-3, lies 7 meV per atom below the crystal."]}, "run_times": {"this_property": ["Our DFT code, r²SCAN single point with Bader charges (10 atoms, 540 k-points): 24 s on 16 vCPUs (Intel Xeon)."]}}